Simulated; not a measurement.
{"formula": "Cs2Pb2ICl5", "space_group": "Amm2", "property": "effective masses", "method": {"name": "r²SCAN+rVV10 without spin–orbit coupling or phonons, as the bare bands' conductivity masses, averaged over each edge's carriers at 300 K", "program": "The DFT code and BoltzTraP2 26.3.1"}, "notes": ["A carrier's mass is the harmonic mean over directions.", "The distance to the next band is the least at one k-point, among the states within 0.1 eV of the edge.", "Spin–orbit coupling on its heavy atoms can change the masses markedly.", "Coordinates of k are in the reciprocal axes of the conventional cell.", "The remaining notes are on the crystal's structure and ground state.", "Without spin–orbit coupling, the gap in r²SCAN+rVV10 of a halide of Tl or Pb is typically about 10% too narrow.", "With spin–orbit coupling a gap in r²SCAN+rVV10 is usually too narrow, so it needn't be nearer the real one than the gap without."], "caution": "Some of these results are doubtful; see the notes after them.", "structure": {"cell": {"a": 5.687, "b": 11.85, "c": 11.07}, "sites": [["Cs", "2a", 0, 0, 0], ["Cs", "2a", 0, 0, 0.4677], ["Pb", "4e", 0.5, 0.2366, 0.2214], ["I", "2b", 0.5, 0, 0.7701], ["Cl", "2b", 0.5, 0, 0.1794], ["Cl", "4d", 0, 0.222, 0.2222], ["Cl", "4e", 0.5, 0.1935, 0.4705]], "relaxed_in": "r²SCAN+rVV10", "starting_structure": "a calculated one, made by putting other elements into a structure from the Materials Project or the Crystallography Open Database and relaxing it with the learned potential PET-OMat"}, "values": {"electron_mass_mₑ": 0.31, "electron_masses_by_direction_mₑ": {"along b": 0.12, "along a": 1.3, "along c": 1.9}, "electron_density_of_states_mass_mₑ": 0.73, "effective_density_of_conduction_states_at_300_K_per_cm3": 1.6e+19, "conduction_bottom_at": "zone-boundary point k = (0.5, 0, 0)", "distance_to_the_next_conduction_band_eV": 0.01, "hole_mass_mₑ": 0.27, "hole_masses_by_direction_mₑ": {"along b": 0.2, "along a": 0.28, "along c": 0.4}, "hole_density_of_states_mass_mₑ": 0.27, "effective_density_of_valence_states_at_300_K_per_cm3": 3.5e+18, "valence_top_at": "zone-boundary point k = (0.5, 0, 0)", "distance_to_the_next_valence_band_eV": 1.09}, "ground_state": {"method": "r²SCAN+rVV10", "program": "dft", "energy_above_hull_meV_per_atom": 32, "magnetic_order": "none"}, "notes_on_the_results": {"on_the_method": {"known_error": "Spin–orbit coupling takes much of this crystal's gap, so these masses can be far off, which our tests don't cover."}}, "run_times": {"this_property": ["r²SCAN+rVV10 single point with band energies (10 atoms, 24 k-points, bands at 34 k-points): 26 s on 4 vCPUs (Intel Xeon).", "r²SCAN+rVV10 single point with band energies, 5 runs (10 atoms, 24 k-points): from 11 s (bands at 154 k-points) to 40 s (bands at 253 k-points) on 16 vCPUs, summing to 2.4 min.", "BoltzTraP2, band interpolation and Boltzmann transport (10 atoms, 4 bands, 666 irreducible k-points): 18 s on 4 vCPUs (AMD EPYC).", "Together these used 41 vCPU-minutes."]}}